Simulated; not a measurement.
{"formula": "Sc2CCl2", "space_group": "P-3m1", "property": "electric field gradients and quadrupole couplings", "method": {"name": "r²SCAN+rVV10", "program": "dft", "known_error": "In our tests on 74 crystals, 83 quadrupole couplings of various elements lay typically 10% from the measured ones, and within 25% four times in five, though small ones can be far off."}, "notes": ["The gradients are for atoms at rest. Vzz is the tensor's principal value of largest size. A coupling is the size of eQVzz/h, for the isotope's tabulated quadrupole moment Q (Stone, IAEA, INDC(NDS)-0833, 2021)."], "caution": "The crystal's structure or ground state is in some doubt; see the notes after the results.", "values": {"sites": {"Sc": {"Vzz_1e21_V_per_m2": 0.27, "asymmetry": 0.0, "isotope": "45Sc", "quadrupole_coupling_size_MHz": 1.43, "highest_NQR_line_MHz": 0.306}, "C": {"Vzz_1e21_V_per_m2": 0.055, "asymmetry": 0.0}, "Cl": {"Vzz_1e21_V_per_m2": 1.41, "asymmetry": 0.0, "Vzz_axis": "along c", "isotope": "35Cl", "quadrupole_coupling_size_MHz": 2.78, "highest_NQR_line_MHz": 1.39}}}, "structure": {"cell": {"a": 3.427, "c": 8.864}, "sites": [["Sc", "2d", "1/3", "2/3", 0.1385], ["C", "1a", 0, 0, 0], ["Cl", "2d", "1/3", "2/3", 0.6741]], "relaxed_in": "r²SCAN+rVV10", "starting_structure": "a calculated one from the Materials Project"}, "ground_state": {"method": "r²SCAN+rVV10", "program": "dft", "energy_above_hull_meV_per_atom": 0, "magnetic_order": "none"}, "notes_on_the_results": {"notes": ["By Löwdin's projections, Cl's p orbital along the axis of Vzz holds 1.81 electrons, and the two across it 1.82 each on average. These counts move charge from anions to cations, so they compare only between sites with like neighbours, and to about 0.03 electron. In our tests an imbalance of under 0.2 electron followed the gradient poorly.", "The remaining notes are on the crystal's structure and ground state.", "At its size, the gap in r²SCAN+rVV10 is typically 20 to 40% too narrow, by our tests, and can be under half the real one."]}, "run_times": {"this_property": ["r²SCAN+rVV10 single point with electric field gradients (5 atoms, 605 k-points): 11 s on 4 vCPUs (Intel Xeon).", "r²SCAN+rVV10 single point (5 atoms, 605 k-points): 14 s on 4 vCPUs (Intel Xeon).", "Together these used 1.7 vCPU-minutes."]}}